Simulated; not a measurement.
{"property": "core-level binding energies and their shifts (XPS)", "surface": "amorphous SiO₂ with 4.1 OH per nm²", "species": "What this step leaves on the surface.", "step": "Later ligand exchange, on amorphous SiO₂ with 4.1 OH per nm²: first Ta(NMe₂)₅ binds at O–H and loses NMe₂ as HNMe₂; and in this step the grafted group loses NMe₂ as HNMe₂ to another O–H", "equation": "O–H* + O–Ta(NMe₂)₄* → (O)₂Ta(NMe₂)₃* + HNMe₂", "notation": "A star marks what is bound to the surface. The atoms before a grafted atom count the surface's hydrogens that its ligands have taken, and it may be bonded to more. NMe₂ is dimethylamido.", "molecules": ["Ta(NMe₂)₅, pentakis(dimethylamido)tantalum (PDMAT)", "HNMe₂, dimethylamine"], "structure_from": "r²SCAN+rVV10 in our DFT code relaxed it, after a search with a learned potential. In that functional the step's energy is -0.04 eV, where a negative one is downhill. That doesn't show that the step occurs, and the product may have lower forms.", "series": ["Core levels after a step on several surfaces: first Ta(NMe₂)₅ binds at X–H and loses NMe₂ as HNMe₂; and in this step the grafted group loses NMe₂ as HNMe₂ to another X–H, changing the surface", "Core levels after a step on amorphous SiO₂ with 4.1 OH per nm²: first TaL₅ binds at O–H and loses L as HL; and in this step the grafted group loses L as HL to another O–H, changing the ligand L", "Core levels after a step on amorphous SiO₂ with 4.1 OH per nm²: first a precursor of Ta binds at O–H and loses NMe₂ as HNMe₂; and in this step the grafted group loses NMe₂ as HNMe₂ to another O–H, changing the rest of the precursor", "Core levels after a step on amorphous SiO₂ with 4.1 OH per nm²: Ta(NMe₂)₅ loses one NMe₂ after another, the first as it arrives from the gas, changing the number of ligands already lost"], "slab": "The slab was cut from a glass that the learned potential PET-MAD-S 1.6 quenched from the melt, and that r²SCAN+rVV10 relaxed to zero stress. Its lower part is held, and the cut bonds there are capped with H or OH. That potential chose which silanols to condense, and annealed the top, and r²SCAN+rVV10 then chose among several forms. Here its cell has 60 O, 29 Si, 28 H, Ta, 6 C and 3 N in all, on 1.45 nm², which makes 0.69 of the added species per nm². This is one patch of 1.5 nm² of one glass, whose sites differ from each other and from other patches'. It has strained small rings, and hollows about 5 Å deep. The clean face is metastable, as a rearranged form of a slab of 101 atoms lies about 1.6 eV lower in r²SCAN+rVV10.", "definition": "A binding energy is the energy that takes one electron out of that atom's core shell, with the other electrons relaxed and the nuclei held, as in the main line of an X-ray photoelectron spectrum (XPS). It counts from the clean face's vacuum level, with the substrate's own lines held where they are on the clean face, as spectra are aligned in practice. A measured spectrum counts from the sample's Fermi level, and so lies several eV lower, so it's the distances between the lines here, the substrate's included, that compare with one. A shift is this line less the other, so that a positive one is a higher binding energy. Its initial-state part is the change in the depth of the shell's Kohn–Sham level without a hole, and its final-state part is the rest, which is negative where the hole is better screened. Satellites, multiplets and vibrations are left out.", "method": "Plane-wave PAW DFT in VASP 6.6.1, in r²SCAN, HSE06 and PBEsol, all on that one structure, with a cutoff of 450 eV, real-space projectors, Gaussian smearing of 0.05 eV, the Γ point, and the Coulomb kernel cut off across the vacuum. The PAW files are O, Si_GW, H, Ta_pv, C and N_GW. Each energy is the difference of two self-consistent total energies, with and without the hole (ΔSCF). The hole is spherical and has no spin, and the rest of the core is frozen. The runs have no spin. The electron leaves the slab. Our own classical correction turns the thin slab, with a hole in every cell, into a thick solid with one hole. It treats the hole as a charge in a layered dielectric (after Komsa and Pasquarello, Phys. Rev. Lett. 110, 095505, 2013), whose permittivity is the slab's own answer to a field in r²SCAN. With a hole the bands' fillings are held, with few or no empty bands, so VASP's warnings of too few bands and of their order are expected. The energy is minimised until a step gains under 3 meV, or for at most 16 steps (twice, if those still gain over 30), in PBEsol from the ground state's orbitals, and then in each other functional from the last one's. That aims at the state which grows out of the ground state, though where the hole pulls an empty level down, electrons can drift into it. Charges are Bader's, from critic2, and count the hole's own. They're only a rough guide to a shift, since a hole makes its atom's basin swell, and the border between two atoms of one element moves easily. So a species' gain of Bader electrons overstates what the hole draws from the slab, most of all where its atom is bonded to the surface. A bond here is a distance within about 0.4 Å of the sum of two covalent radii.", "scale": "The calculation gives only differences, so each functional is made to match one measured line of each element, which no shift depends on: Ta 4f7/2 at 21.6 eV from the Fermi level in tantalum (as given by the X-Ray Data Booklet), with HSE06 made to match r²SCAN on TaCl5 gas instead; N 1s at 405.52 eV in NH3 gas (as given by Jana and Herbert, 2023); C 1s at 290.84 eV in CH4 gas (as given by Wang and Chong, 2025); O 1s at 539.9 eV in H2O gas (as given by Ozaki et al., 2016); Si 2p3/2 at 107.1 eV in SiH4 gas (our estimate from the 107.3 eV that Ozaki et al., 2016 give for Si 2p, which we take for the doublet's centre). ", "known_errors": "Our lab check was on OH, water and small molecules on oxides, half of them on TiO₂. r²SCAN missed 14 measured shifts between two lines of one element in one sample by 0.30 eV on average, or 11% of their mean size (HSE06 by 0.31 eV and PBEsol by 0.29 eV), and by 1.1 at most, and had the right sign in 14 of the 14 of 0.2 eV or more. It missed 4 distances between lines of unlike elements by 0.34 eV on average, or 0.16% (HSE06 by 0.26 eV and PBEsol by 0.53 eV), and by 0.5 at most. That met our own marks. It had no case like this one, with such a species on this sort of substrate, so these values' errors may be larger. A transition metal's own line in a compound is less sure: r²SCAN missed 6 measured shifts of Ti, Cr, Fe and Co between gases by 0.45 eV on average, or 18% (HSE06 by 0.30 eV). The scale of Ta is set in a metallic crystal, and carries over to other materials less well. On such scales r²SCAN's binding energies of gases were off from measurements by -0.1 to +0.1 eV for Sn, -1.2 to -0.3 eV for Ti, -1.1 to -0.3 eV for Cr, +0.3 to +0.4 eV for Fe and +0.2 to +0.9 eV for Co (at most 0.3%), and no other element was tested. A distance between such a line and another element's has that error too, and shifts between like compounds should be surer. On the molecules by which we chose the PAW files, r²SCAN's shifts differed on average from those of all-electron PySCF, whose whole core relaxes, by 0.19 eV for Ta (6%; 3 molecules; 0.07 eV in the final-state part alone), 0.04 eV for N (1%; 8 molecules; 0.02 eV in the final-state part alone), 0.05 eV for C (1%; 10 molecules; 0.03 eV in the final-state part alone), 0.03 eV for O (2%; 8 molecules; 0.05 eV in the final-state part alone) and 0.18 eV for Si (7%; 6 molecules; 0.11 eV in the final-state part alone). In tests on a few insulators and semiconductors, a line moved by 0.03 eV on average and 0.16 at most with the holes twice as far apart, at the same coverage (21 holes, in PBEsol); by 0.03 eV on average and 0.10 at most with a thicker slab (9 holes, in PBEsol); by 0.01 eV on average and 0.08 at most with a finer k-mesh (15 holes, in PBEsol); by 0.03 eV on average and 0.13 at most with a cutoff of 600 eV and exact projectors (9 holes, in r²SCAN). Between our thin slabs of one compound, the distance of the substrate's own lines from each other varies by up to about 0.4 eV (0.7 in SrTiO₃). No shift of a surface species from a free molecule was checked against measurements, and such a one also has the error of the face's vacuum level. The lines are for this coverage, and include the field of the species in the other cells. In three PBEsol tests outside metals, a quarter of the coverage moved a line by 0.14 to 0.37 eV, or 14 to 27% of the species' change to the vacuum level. A line also depends on its structure: bonds 0.02 Å shorter moved one molecule's Hf 4f by 0.22 eV.", "substrate": {"about": "Its own lines are of a hole on one atom near the clean slab's middle, which is only 5 Å under its outermost atoms, moved by their initial-state shifts to the mean of that element's atoms there.", "binding_energy_eV": {"Si 2p3/2": {"r²SCAN": 108.86, "HSE06": 108.91, "PBEsol": 108.59}, "O 1s": {"r²SCAN": 538.2, "HSE06": 538.17, "PBEsol": 538.16}}, "standard_deviation_of_those_atoms'_levels_in_r²SCAN_eV": {"Si": 0.18, "O": 0.16}, "electronic_permittivity_in_the_slab's_middle_in_r²SCAN": 2.3, "change_of_the_vacuum_level_from_the_clean_face's_in_r²SCAN_eV": -0.6}, "lines": [{"line": "Ta 4f7/2", "atom": "Ta1", "which_is": "Ta in C6H18N3Ta, bonded to 3 N, and to 2 O of the surface", "atoms_like_it_with_itself": 1, "bond_lengths_ang": {"N": [1.93, 1.98, 1.99], "surface O": [1.96, 2.1]}, "height_over_the_clean_face's_outermost_heavy_atom_ang": 0.2, "binding_energy_eV": {"r²SCAN": 30.56, "HSE06": 30.53, "PBEsol": 30.03}, "shifts": [{"from": "free Ta(NMe2)5's Ta bonded to 5 N", "eV": {"r²SCAN": 1.19, "HSE06": 1.19, "PBEsol": 1.13}, "initial-state_part_in_r²SCAN_eV": 1.54, "final-state_part_in_r²SCAN_eV": -0.35}], "in_r²SCAN": {"bader_charge_without_and_with_the_hole_e": [2.64, 2.4], "species'_gain_of_bader_electrons_with_the_hole": 0.27, "correction_for_the_hole's_images_already_included_eV": 2.41}}, {"line": "N 1s", "atom": "N2", "which_is": "N in C6H18N3Ta, bonded to 2 C and Ta", "atoms_like_it_with_itself": 3, "bond_lengths_ang": {"C": [1.46, 1.46], "Ta": [1.98]}, "height_over_the_clean_face's_outermost_heavy_atom_ang": 2.1, "binding_energy_eV": {"r²SCAN": 403.73, "HSE06": 403.78, "PBEsol": 403.86}, "shifts": [{"from": "free Ta(NMe2)5's N bonded to 2 C and Ta (the mean of 5 such atoms, at 402.88 eV in r²SCAN, which lie from 402.74 to 403.32)", "eV": {"r²SCAN": 0.85, "HSE06": 0.84, "PBEsol": 0.8}, "initial-state_part_in_r²SCAN_eV": 1.38, "final-state_part_in_r²SCAN_eV": -0.53}], "in_r²SCAN": {"bader_charge_without_and_with_the_hole_e": [-1.25, -1.18], "species'_gain_of_bader_electrons_with_the_hole": 0.14, "range_of_the_like_atoms'_initial-state_shifts_from_this_one_eV": [-0.32, 0.19], "correction_for_the_hole's_images_already_included_eV": 2.52}}, {"line": "C 1s", "atom": "C3", "which_is": "C in C6H18N3Ta, bonded to 3 H and N", "atoms_like_it_with_itself": 6, "bond_lengths_ang": {"H": [1.08, 1.1, 1.1], "N": [1.46]}, "height_over_the_clean_face's_outermost_heavy_atom_ang": 2.7, "binding_energy_eV": {"r²SCAN": 290.91, "HSE06": 290.95, "PBEsol": 290.85}, "shifts": [{"from": "free Ta(NMe2)5's C bonded to 3 H and N", "eV": {"r²SCAN": 0.24, "HSE06": 0.26, "PBEsol": 0.2}, "initial-state_part_in_r²SCAN_eV": 0.69, "final-state_part_in_r²SCAN_eV": -0.45}], "in_r²SCAN": {"bader_charge_without_and_with_the_hole_e": [0.42, -0.74], "species'_gain_of_bader_electrons_with_the_hole": 0.09, "range_of_the_like_atoms'_initial-state_shifts_from_this_one_eV": [-0.05, 0.35], "correction_for_the_hole's_images_already_included_eV": 2.58}}, {"line": "O 1s", "atom": "O4", "which_is": "surface O bonded to Si, and to Ta of the species", "atoms_like_it_with_itself": 2, "bond_lengths_ang": {"Si": [1.59], "species Ta": [2.1]}, "hydrogen_bonds": ["accepted from O, 1.82 Å from the H"], "height_over_the_clean_face's_outermost_heavy_atom_ang": -0.2, "binding_energy_eV": {"r²SCAN": 536.38, "HSE06": 536.4, "PBEsol": 536.45}, "shifts": [{"from": "the substrate's own line", "eV": {"r²SCAN": -1.82, "HSE06": -1.77, "PBEsol": -1.71}, "initial-state_part_in_r²SCAN_eV": -1.14, "final-state_part_in_r²SCAN_eV": -0.68}], "in_r²SCAN": {"bader_charge_without_and_with_the_hole_e": [-1.5, -0.87], "range_of_the_like_atoms'_initial-state_shifts_from_this_one_eV": [0.0, 0.23], "correction_for_the_hole's_images_already_included_eV": 2.33}}], "agreement_of_the_functionals": {"shifts_whose_sign_they_agree_on": 4, "shifts_whose_sign_they_disagree_on": 0, "their_mean_span": "0.07 eV, or 7% of the shifts' mean size"}, "clean_face's_top_atoms'_binding_energies_in_r²SCAN_eV": ["O bonded to H and Si, 0.0 Å deep: 537.80", "O bonded to H and Si, 0.4 Å deep: 538.92", "O bonded to 2 Si, 2.8 Å deep: 538.15"], "structure": {"about": "In Å, with z along the outward normal. The atoms with lines are numbered, and the rest of the species and the slab's nearest atoms follow.", "cell_ang": [[12.048, 0.0, 0.0], [-0.184, 12.041, 0.0], [0.0, 0.0, 25.0]], "atoms": ["Ta1 0.00 0.00 0.00", "N2 -0.04 -0.66 1.87", "C3 0.79 -1.73 2.43", "O4 1.37 -1.54 -0.42", "C -0.80 -0.05 2.96", "H -1.45 0.73 2.59", "H -0.12 0.38 3.71", "H -1.41 -0.81 3.46", "H 1.46 -1.33 3.20", "H 1.37 -2.22 1.66", "H 0.15 -2.47 2.92", "C -2.46 1.89 0.29", "N -1.03 1.65 0.41", "C -0.36 2.85 0.91", "H -2.97 1.03 -0.14", "H -2.65 2.77 -0.34", "H -2.91 2.10 1.27", "H -0.78 3.13 1.89", "H 0.71 2.68 1.02", "H -0.51 3.69 0.23", "C -2.45 -1.77 -0.85", "N -1.42 -0.78 -1.06", "C -1.48 -0.12 -2.36", "H -2.36 -2.20 0.15", "H -3.45 -1.32 -0.95", "H -2.36 -2.57 -1.59", "H -1.50 -0.85 -3.17", "H -2.37 0.52 -2.43", "H -0.60 0.52 -2.52", "Si 1.34 -2.62 -1.58", "H 2.92 -0.85 -1.06", "O 1.39 1.15 -0.78", "O -4.17 -12.01 -3.78", "O 1.04 -1.81 -2.99", "O 2.72 -3.51 -1.62", "O 0.18 -3.74 -1.42", "O -3.53 -7.10 -1.55", "O 3.39 -0.30 -1.72", "O -3.90 -9.41 -2.73", "O 2.02 1.34 -3.35", "O -3.08 -4.98 -3.16", "Si -4.69 -10.46 -3.70", "Si -4.68 -8.11 -2.08", "O -1.88 2.47 -4.81", "O -3.86 -14.67 -4.21", "O -1.28 -5.83 -1.46", "O 1.31 -6.20 -1.51", "O -1.62 -0.84 -6.42", "Si 2.59 1.12 -1.84", "O 0.41 3.35 -3.89", "O -6.09 -11.28 -0.56", "O -5.73 -8.76 -1.03", "O 0.54 -1.97 -5.65"]}, "run_times": ["the ground state of a slab in VASP, in PBEsol and then r²SCAN and then HSE06, with its answer to a field (127 atoms): 1,408 s on 16 vCPUs (AMD EPYC).", "a core hole of a slab in VASP, in PBEsol and then r²SCAN and then HSE06, 4 runs (127 atoms): 591 to 768 s each on 16 vCPUs (AMD EPYC, Intel Xeon)."]}